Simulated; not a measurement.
{"formula": "La3MoN5", "space_group": "I4/mcm", "property": "effective masses", "method": {"name": "r²SCAN without spin–orbit coupling or phonons, as the bare bands' conductivity masses, averaged over each edge's carriers at 300 K", "program": "The DFT code and BoltzTraP2 26.3.1", "known_error": "In our tests against HSE06 with spin–orbit coupling, r²SCAN's mean masses were 8% off for the electrons of 12 semiconductors and 13% off for the holes of nine, which were mostly too light."}, "notes": ["A carrier's mass is the harmonic mean over directions.", "The distance to the next band is the least at one k-point, among the states within 0.1 eV of the edge.", "Coordinates of k are in the reciprocal axes of the conventional cell."], "values": {"electron_mass_mₑ": 1.2, "electron_masses_by_direction_mₑ": {"in the ab plane": 0.95, "along c": 2.2}, "electron_density_of_states_mass_mₑ": 2.0, "effective_density_of_conduction_states_at_300_K_per_cm3": 7.1e+19, "conduction_bottom_at": "near k = (0, 0, 0.44)", "distance_to_the_next_conduction_band_eV": 0.42, "hole_mass_mₑ": 0.95, "hole_masses_by_direction_mₑ": {"in the ab plane": 0.68, "along c": 4.8}, "hole_density_of_states_mass_mₑ": 3.5, "effective_density_of_valence_states_at_300_K_per_cm3": 1.7e+20, "valence_top_at": "zone-boundary point k = (0, 0, 1)", "distance_to_the_next_valence_band_eV": 0.0}, "structure": {"cell": {"a": 6.937, "c": 11.738}, "sites": [["La", "4a", 0, 0, 0.25], ["La", "8h", 0.1783, 0.6783, 0], ["Mo", "4b", 0, 0.5, 0.25], ["N", "4c", 0, 0, 0], ["N", "16l", 0.149, 0.649, 0.3462]], "relaxed_in": "r²SCAN", "starting_structure": "a calculated one from the Open Quantum Materials Database"}, "ground_state": {"method": "r²SCAN", "program": "dft", "energy_above_hull_meV_per_atom": 12, "magnetic_order": "none"}, "notes_on_the_results": {"notes": ["Two bands meet at the valence top.", "The remaining notes are on the crystal's structure and ground state.", "At its size, the gap in r²SCAN is typically 20 to 40% too narrow, by our tests, and can be under half the real one."]}, "run_times": {"this_property": ["r²SCAN single point with band energies, 2 runs (18 atoms, 75 k-points): 11 s (bands at 2 k-points) and 24 s (bands at 27 k-points) on 4 vCPUs (AMD EPYC).", "r²SCAN single point with band energies, 5 runs (18 atoms, 75 k-points): from 21 s (bands at 158 k-points) to 37 s (bands at 320 k-points) on 16 vCPUs (AMD EPYC), summing to 2.5 min.", "BoltzTraP2, band interpolation and Boltzmann transport (18 atoms, 5 bands, 648 irreducible k-points): 11 s on 4 vCPUs (AMD EPYC).", "Together these used 43 vCPU-minutes."]}}